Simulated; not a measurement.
{"formula": "CoNi8", "space_group": "I4/mmm", "property": "electric field gradients and quadrupole couplings", "method": {"name": "r²SCAN", "program": "our DFT code", "known_error": "In our tests on 74 crystals, none a known magnet or with a U, 83 quadrupole couplings lay typically 10% from the measured ones, but small ones can be far off, and in four salts with nearly degenerate d orbitals Fe's Mössbauer splittings were mostly 1.6 to 3 times too large."}, "notes": ["The gradients are for atoms at rest. Vzz is the tensor's principal value of largest size. A coupling is the size of eQVzz/h, for the isotope's tabulated quadrupole moment Q (Stone, IAEA, INDC(NDS)-0833, 2021). A site's number counts its element's sites in the structure's order.", "The gradients are those of the magnetic state, whose order, uneven filling of the orbitals or slight distortion can give a site a gradient or an asymmetry that the structure's symmetry forbids. Where it makes a site's atoms differ, the largest is given. An NQR line leaves out the hyperfine field of that order, which would split it.", "The remaining notes are on the crystal's structure and ground state.", "r²SCAN can give a metal moments that are too large, or that the real one lacks, and can choose the wrong order."], "caution": "Some of these results are doubtful; see the notes after them.", "structure": {"cell": {"a": 7.366, "c": 3.49}, "sites": [["Co", "2a", 0, 0, 0], ["Ni", "8h", 0.3349, 0.3349, 0], ["Ni", "8i", 0.3323, 0, 0]], "relaxed_in": "r²SCAN", "starting_structure": "a calculated one from the Alexandria database"}, "values": {"sites": {"Co": {"Vzz_1e21_V_per_m2": -3.04, "asymmetry": 0.0, "Vzz_axis": "along c", "isotope": "59Co", "quadrupole_coupling_size_MHz": 30.8, "highest_NQR_line_MHz": 6.61}, "Ni1": {"Vzz_1e21_V_per_m2": 1.11, "asymmetry": 0.26, "isotope": "61Ni", "quadrupole_coupling_size_MHz": 4.36, "highest_NQR_line_MHz": 2.2}, "Ni2": {"Vzz_1e21_V_per_m2": 0.37, "asymmetry": 0.81, "isotope": "61Ni", "quadrupole_coupling_size_MHz": 1.44, "highest_NQR_line_MHz": 0.793}}}, "ground_state": {"method": "r²SCAN", "program": "our DFT code", "energy_above_hull_meV_per_atom": 0, "magnetic_order": "ferromagnetic"}, "notes_on_the_results": {"notes": ["By Löwdin's projections, Co's d orbitals hold 7.69 electrons, and dxy + dx²−y² − (dxz + dyz)/2 − dz² is −0.11, with z along the axis of Vzz. These counts move charge from anions to cations, so they compare only between sites with like neighbours, and to about 0.03 electron. A positive imbalance makes Vzz more positive, but uneven p orbitals, which aren't counted, often outweigh it.", "The gradient at Ni1 and Ni2 is less sure than the known error says. In our repeats of gradients over 0.3 × 10²¹ V/m² that passed our other checks, our DFT code's and VASP's sizes differed by over a quarter at 17 of 48 sites of Ni and 12 of 44 of Ir, against 4% of all others.", "At Ni1 and Ni2, a coarser mesh of k-points may change the gradient by up to a quarter, or by 0.04 × 10²¹ V/m² where it is small.", "Where the asymmetry is near 1, Vzz's sign and axis say little."]}, "run_times": {"this_property": ["Our DFT code, r²SCAN single point with electric field gradients, 2 runs (9 atoms, spin-polarised): 53 s (2,187 k-points) and 90 s (3,993 k-points) on 16 vCPUs (AMD EPYC).", "Our DFT code, r²SCAN single point (9 atoms, 1,280 k-points, spin-polarised): 48 s on 16 vCPUs (AMD EPYC).", "Together these used 51 vCPU-minutes."]}}